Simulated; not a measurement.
{"formula": "Cs6H3ClF2", "space_group": "C2/m", "property": "band gap", "method": {"name": "HSE06, without phonons or spin–orbit coupling, but for the values that name the coupling", "program": "dft"}, "notes": ["Coordinates of k are in the reciprocal axes of the conventional cell."], "structure": {"cell": {"a": 19.39, "b": 4.423, "c": 8.968, "beta": 103.34}, "sites": [["Cs", "4i", 0.1699, 0, 0.0729], ["Cs", "4i", 0.1754, 0, 0.6047], ["Cs", "4i", 0.4924, 0, 0.2201], ["H", "2a", 0, 0, 0], ["H", "4i", 0.3372, 0, 0.6713], ["Cl", "2c", 0, 0, 0.5], ["F", "4i", 0.3285, 0, 0.1576]], "relaxed_in": "r²SCAN+rVV10", "starting_structure": "a calculated one from the Alexandria database"}, "values": {"band_gap_eV": 4.22, "gap_type": "indirect", "valence_top_at": "zone-boundary point k = (0.5, 0.5, −0.5)", "conduction_bottom_at": "zone-boundary point k = (1, 0, −0.5)", "least_direct_gap_eV": 4.34, "least_direct_gap_at": "zone-boundary point k = (1, 0, −0.5)", "band_gap_with_spin_orbit_eV": 4.22}, "ground_state": {"method": "r²SCAN+rVV10", "program": "dft", "energy_above_hull_meV_per_atom": 34, "band_gap_eV": 3.54, "magnetic_order": "none"}, "notes_on_the_results": {"notes": ["Spin–orbit coupling doesn't change the gap in r²SCAN on this structure, and so is taken not to change HSE06's."], "on_the_method": {"known_error": "In our tests on ten ionic halides to which it gave 4 to 6 eV, HSE06 was 1.1 to 2.6 eV narrower than the measured band gap."}}, "run_times": {"this_property": ["HSE06 single point with band energies (12 atoms, 15 k-points, bands at 6 k-points): 19 s on 16 vCPUs (Intel Xeon).", "r²SCAN single point, 2 runs (12 atoms): 10 s (24 k-points) and 28 s (120 k-points) on 4 vCPUs (Intel Xeon).", "r²SCAN single point with band energies (12 atoms, 24 k-points, bands at 66 k-points): 13 s on 16 vCPUs (Intel Xeon).", "r²SCAN single point with band energies (12 atoms, 24 k-points, bands at 37 k-points): 22 s on 4 vCPUs (Intel Xeon).", "r²SCAN+SOC single point with band energies (12 atoms, 24 k-points, with a search for the band edges over many further k-points): 15 s on 16 vCPUs (Intel Xeon).", "Together these used 17 vCPU-minutes.", "Of these, the runs added for a study of the band edges with spin–orbit coupling (methods run: r²SCAN, r²SCAN+SOC) used 11 vCPU-minutes.", "A calculation may also rest on runs that weren't added for it."]}}